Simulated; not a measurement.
{"formula": "V6O7F5", "space_group": "P1", "property": "refractive index and optical absorption", "method": {"name": "r²SCAN+U by independent particles, moved to HSE06's gap, without excitons, local fields, phonons or spin–orbit coupling", "program": "dft", "known_error": "Our tests don't cover a spectrum that fails its checks."}, "notes": ["HSE06 can hold up moments and open a false gap in a compound that is really a metal, as many with one d electron or a mixed valence are.", "The remaining notes are on the crystal's structure and ground state.", "In our tests on oxides, the gap in r²SCAN with a U missed measured ones by 0.5 eV on average, and was about as often too wide as too narrow.", "r²SCAN+U can choose the wrong magnetic order, or give one to a crystal that really has none."], "caution": "Some of these results are doubtful; see the notes after them.", "values": {"refractive_index_at_589_nm": null, "onset_of_direct_absorption_at_1_per_μm_eV": null}, "structure": {"cell": {"a": 4.582, "b": 5.511, "c": 7.658, "alpha": 86.21, "beta": 89.74, "gamma": 89.89}, "sites": [["V", "1a", 0, 0, 0], ["V", "1a", 0.0015, 0.3113, 0.6355], ["V", "1a", 0.0153, 0.6463, 0.3348], ["V", "1a", 0.5121, 0.1497, 0.3182], ["V", "1a", 0.5413, 0.4665, 0.9768], ["V", "1a", 0.5705, 0.8226, 0.6617], ["O", "1a", 0.2262, 0.3584, 0.4113], ["O", "1a", 0.3236, 0.1808, 0.0767], ["O", "1a", 0.7217, 0.1139, 0.5456], ["O", "1a", 0.7361, 0.7808, 0.8938], ["O", "1a", 0.8171, 0.6191, 0.5505], ["O", "1a", 0.8323, 0.9431, 0.2186], ["O", "1a", 0.8343, 0.2766, 0.8796], ["F", "1a", 0.2236, 0.0108, 0.7511], ["F", "1a", 0.2327, 0.682, 0.0945], ["F", "1a", 0.3205, 0.8529, 0.4347], ["F", "1a", 0.3249, 0.5174, 0.749], ["F", "1a", 0.7284, 0.443, 0.2138]], "relaxed_in": "r²SCAN+U (U = 1 eV on V)", "starting_structure": "a calculated one from the Materials Project"}, "ground_state": {"method": "r²SCAN+U", "program": "dft", "energy_above_hull_meV_per_atom": 30, "magnetic_order": "ferromagnetic"}, "notes_on_the_results": {"notes": ["The unshifted direct gap is under 0.15 eV. The dipoles grow as one over that gap, and a shift doesn't shrink them, so the absorption near the edge can be far too high. So none of the figures in these notes is given as a value.", "Optical spectrum by independent particles, in the DFT code with r²SCAN+U, without excitons, local fields, phonons or spin–orbit coupling. Every transition is moved up by 1.05 eV, which makes the least direct gap 1.15 eV, as in HSE06. The band gap in HSE06 is 1.07 eV, and without phonons nothing is absorbed between the two.", "The transition across r²SCAN+U's least direct gap, at Γ, is weak: its Kane energy 2|p|²/m is 0.06 eV, as a mean over polarisations. No transition at that point up to 3.0 eV higher has a mean Kane energy of 1 eV. But absorption is strong just above that gap, from transitions at other k-points, so this one doesn't describe the edge, which is given no Kane energy.", "Averaged over polarisations, absorption reaches 1 per μm (10⁴ cm⁻¹) at 1.15 eV, which is 0.08 eV above the band gap of 1.07 eV, and 10 per μm at 1.17 eV. At 589 nm (2.10 eV) it is 24 per μm.", "The polarisations' onsets lie close together: their spread, from where one reaches 1 per μm to where all do, is 0.02 eV.", "Up to 8 eV, the mean ε₂, smoothed by 0.1 eV, has peaks of 3.8 at 1.3 eV, 5.2 at 2.1 eV and 3.0 at 5.9 eV.", "With the ions held, the mean permittivity is 7.01 in the static limit, for a long-wave index of 2.65 and a birefringence of 0.179. At 589 nm the mean refractive index is 2.61 (2.50 at 15° from c, 2.61 at 11° from a and 2.73 at 14° from b), with a birefringence of 0.232. That photon's energy lies above the direct gap, so the index there is the real part of a complex one, and can change fast with the wavelength. The mean index doesn't rise from 656 nm to 486, where it is 2.46 and 2.21, so it has no Abbe number.", "Sunlight (AM1.5G) offers 44.9 mA/cm² above the band gap of 1.07 eV, of which a film 500 nm thick on a mirror, with no reflection at its front, absorbs 42.6 by direct transitions. With only the radiative loss of a perfect absorber with that gap, the film's efficiency would be 30.4%.", "The shift exceeds the gap that it corrects, so the strength of the absorption near the edge is uncertain. In a magnet one shift for all transitions is crude, and those within an ion's own shell, which colour many such crystals, are missing."]}, "run_times": {"this_property": ["HSE06 single point with band energies (18 atoms, 40 k-points, bands at 6 k-points, spin-polarised): 2.3 min on 16 vCPUs (Intel Xeon).", "r²SCAN+U single point with independent-particle optics (18 atoms, 480 k-points, 120-point k-mesh for the optics, 159 bands, k·p interpolation between the k-points, spin-polarised): 2.0 min on 16 vCPUs (AMD EPYC).", "r²SCAN+U single point with independent-particle optics (18 atoms, 480 k-points, 1 k-point for the optics, 51 empty bands, spin-polarised): 9.5 min on 16 vCPUs (Intel Xeon).", "Together these used 3.7 vCPU-hours."]}}